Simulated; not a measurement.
{"formula": "K2SbCl3F2", "space_group": "P2_12_12_1", "property": "effective masses", "method": {"name": "r²SCAN without spin–orbit coupling or phonons, as the bare bands' conductivity masses, averaged over each edge's carriers at 300 K", "program": "The DFT code and BoltzTraP2 26.3.1", "known_error": "We have no test on bands as narrow as its holes', whose masses depend strongly on the functional, and whose real carriers often hop as small polarons, while in our tests the electrons' masses of 12 semiconductors were 8% off HSE06's."}, "notes": ["A carrier's mass is the harmonic mean over directions.", "The distance to the next band is the least at one k-point, among the states within 0.1 eV of the edge.", "Spin–orbit coupling on its heavy atoms can change the masses markedly.", "Coordinates of k are in the reciprocal axes of the conventional cell.", "The remaining notes are on the crystal's structure and ground state.", "The gap of a halide in r²SCAN is typically 25 to 35% too narrow, by our tests.", "With spin–orbit coupling a gap in r²SCAN is usually too narrow, so it needn't be nearer the real one than the gap without."], "caution": "The crystal's structure or ground state is in some doubt; see the notes after the results.", "structure": {"cell": {"a": 7.724, "b": 8.11, "c": 12.778}, "sites": [["K", "4a", 0.0129, 0.1485, 0.3484], ["K", "4a", 0.0435, 0.0293, 0.7082], ["Sb", "4a", 0.1137, 0.1158, 0.0247], ["Cl", "4a", 0.0791, 0.8318, 0.9227], ["Cl", "4a", 0.2342, 0.3325, 0.1546], ["Cl", "4a", 0.2482, 0.2839, 0.8474], ["F", "4a", 0.1103, 0.9714, 0.1531], ["F", "4a", 0.1424, 0.9543, 0.5183]], "relaxed_in": "r²SCAN", "starting_structure": "a measured one from the Crystallography Open Database"}, "values": {"electron_mass_mₑ": 2.9, "electron_masses_by_direction_mₑ": {"along c": 1.5, "along b": 3.4, "along a": 13}, "electron_density_of_states_mass_mₑ": 5.0, "effective_density_of_conduction_states_at_300_K_per_cm3": 2.8e+20, "conduction_bottom_at": "zone-boundary point k = (0.5, 0.5, 0)", "distance_to_the_next_conduction_band_eV": 0.0, "hole_mass_mₑ": 3.4, "hole_masses_by_direction_mₑ": {"along c": 1.8, "along b": 4.0, "along a": 12}, "hole_density_of_states_mass_mₑ": 5.4, "effective_density_of_valence_states_at_300_K_per_cm3": 3.2e+20, "valence_top_at": "near k = (0.28, 0, 0)", "distance_to_the_next_valence_band_eV": 0.0}, "ground_state": {"method": "r²SCAN", "program": "dft", "energy_above_hull_meV_per_atom": 0, "magnetic_order": "none"}, "notes_on_the_results": {"notes": ["Two bands meet at the conduction bottom, to within 5 meV.", "The remaining notes are on the crystal's structure and ground state.", "The ground state's band edges weren't searched for again with spin–orbit coupling, so its gap with that may be too wide."]}, "run_times": {"this_property": ["r²SCAN single point with band energies, 6 runs (32 atoms, 18 k-points): from 20 s (bands at 22 k-points) to 2.5 min (bands at 320 k-points) on 16 vCPUs (AMD EPYC), summing to 9.1 min.", "r²SCAN single point with band energies (32 atoms, 18 k-points, bands at 2 k-points): 31 s on 4 vCPUs (AMD EPYC).", "BoltzTraP2, band interpolation and Boltzmann transport (32 atoms, 11 bands, 367 irreducible k-points): 6 s on 4 vCPUs (AMD EPYC).", "Together these used 2.5 vCPU-hours."]}}